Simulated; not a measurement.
{"formula": "Pd3BiAs", "space_group": "Immm", "property": "Bader charges", "method": {"name": "r²SCAN, with Bader's analysis of the density", "program": "our DFT code", "known_error": "In our tests on over 100 crystals, our DFT code's and VASP's mean charges of an element differed by 0.01 e in the median, and by about 0.3 e at most, in perchlorates, where our DFT code's match a calculation with all the electrons."}, "notes": ["Sites are numbered by element in the order of the structure's list, and are given only where an element's atoms differ by 0.05 e or more.", "A Bader charge is not an oxidation state: in a salt it's usually smaller, and in an alloy it also counts how the atoms share the space.", "Our own script averages the atoms' charges, and gives any maximum of the density on a bond between two like atoms of a non-metal or metalloid to those atoms.", "Electrons between the atoms, as in an electride, count as an atom's unless the density has a maximum there.", "The values leave out spin–orbit coupling."], "structure": {"cell": {"a": 3.674, "b": 7.326, "c": 13.906}, "sites": [["Pd", "4i", 0, 0, 0.1329], ["Pd", "8l", 0, 0.1996, 0.3325], ["Bi", "4g", 0, 0.2803, 0], ["As", "4j", 0.5, 0, 0.2612]], "relaxed_in": "r²SCAN", "starting_structure": "a calculated one from the Alexandria database"}, "values": {"mean_charges_e": {"Pd": -0.17, "Bi": 0.42, "As": 0.09}, "charges_of_unlike_sites_e": {"Pd1": -0.21, "Pd2": -0.15}, "mean_basin_volumes_Å3": {"Pd": 17.7, "Bi": 25.5, "As": 14.9}}, "ground_state": {"method": "r²SCAN", "program": "our DFT code", "energy_above_hull_meV_per_atom": 50, "magnetic_order": "none"}, "run_times": {"this_property": ["Our DFT code, r²SCAN single point with Bader charges (10 atoms, 540 k-points): 40 s on 4 vCPUs (AMD EPYC)."]}}